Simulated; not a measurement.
{"property": "XPS core-level shifts at a defect", "host": "wurtzite BeO", "formula": "BeO", "space_group": "P6_3mc", "defect": "F on a site of O next to F on a site of O", "symbol": "F_O–F_O(-2)", "charge": -2, "series": ["Core-level shifts of F in wurtzite BeO", "Core-level shifts of the host's atoms around a guest on a site of O next to F on a site of O in wurtzite BeO"], "method": "Every value is calculated by DFT, and not measured, in the plane-wave PAW program VASP 6.6.1. The cell has 224 sites, on a lattice from r²SCAN in our DFT code, with one mean-value k-point, a cutoff of 410 eV and the PAW files Be_GW, F and O. The start is the lowest state of this charge in an earlier search of many sites, shapes and spins, in r²SCAN and HSE06. Its relaxation is in the meta-GGA r²SCAN, as a closed shell. That state's bonds, charges and core levels are used to choose at most three atoms, within 5.5 Å of the defect. On that structure, r²SCAN, the screened hybrid HSE06 and the GGA PBEsol give each one's binding energy as the difference of two total energies (ΔSCF), without and with a whole core hole. Its electron leaves the cell, the valence electrons relax, and the atoms and the other core electrons are held. The hole has no spin, and there is no spin–orbit coupling. Such an energy holds a constant of the PAW file, so only its shift is given, from a reference in the same supercell. Our own code aligns each cell with the perfect one by its far atoms' core levels, and takes out the potential of a charged defect's images, as Kumagai and Oba's point charges (Phys. Rev. B 89, 195205) in the crystal's calculated static permittivity. Bader charges are from critic2, with the smooth valence density summed in the whole density's basins, so they can differ from all-electron ones. The warm-ups start from neutral atoms' density, which in a charged cell draws a harmless warning from VASP's mixer (BRMIX).", "definitions": "A positive shift is to a higher binding energy. It's that between two peaks of one sample, with one Fermi level, in the limit of few defects. A defect that moves the Fermi level also moves all the peaks together, which isn't counted. A charged defect's own potential is counted, with no screening by free carriers or by a nearby defect of the other sign. The initial-state part is from the Kohn–Sham core level in the ground state, and the screening part is the rest, which is negative where the electrons screen the hole better than at the reference. The final state is the one that an SCF with a closed shell reached, and there are no satellites, widths or intensities. Few atoms lie beside a dilute defect, so a shift doesn't show that its peak could be seen. A small v is a vacancy.", "lab_check": "This method missed its lab check, whose mark was a mean miss of 25%. On 36 shifts of a host's atom with one or two known bonds changed, r²SCAN's mean miss was 0.63 eV, or 56% of the measured shifts' mean size (59% in HSE06 and 52% in PBEsol). Of the 34 that were measured at 0.3 eV or more, it gave 33 the right sign and 1 almost no shift, but it gave the smaller shift of Si–H in silicon the wrong sign. All are lines of O, C, Si, Ge or As, so no metal's line was checked, and none was measured at a lone defect in a bulk crystal. They are of the same bond at a surface, at an interface or in a film, where its strain, screening and charge differ. Our shift was too large in 13 of the 14 where our defect was charged (mostly O–H), and too small in 15 of the 22 where it was neutral. On 6 shifts between two forms of a guest, mostly in heavily doped or implanted samples, r²SCAN's mean miss was 2.55 eV (89%), with every sign right. Most of that miss is from two shifts in SiO₂ between forms of opposite charge, which it made about 2.5 times too large.", "known_error": "In our tests in r²SCAN, a cell about twice as large moved 35 shifts at 16 charged defects by a mean 0.02 eV (1.5% of their mean size) and at most 0.08, and 12 shifts at 6 neutral ones by a mean 0.04 eV (6%) and at most 0.15, at a deep defect in silicon. A cutoff of 600 eV with harder PAW files for the light elements moved 20 shifts by a mean 0.01 eV (0.7%). Like atoms' core levels in the perfect cells differ by up to 0.04 eV, and mostly by under 0.01, so a shift of under 0.1 eV means little. Searching 61 defects again, with three times the random moves, found a lower state at 7 of their 183 stable charges (4%).", "notes": ["In r²SCAN 2.41 electrons lie in Bader basins with no nucleus, in the vacancy or in bonds, and no atom's charge counts them.", "For Be 1s, r²SCAN's initial-state shifts are rough, and so are its screening parts. The whole shifts aren't affected."], "lines": [{"line": "F 1s", "atom": "F1", "which": "the defect's own F", "neighbours_in_r²SCAN": "2 Be at 1.53 to 1.67 Å", "Bader_charge_in_r²SCAN_e": -0.93, "against": "the line of F_O(+1) in the same crystal", "shift_eV": {"r²SCAN": -4.09, "HSE06": -4.07, "PBEsol": -3.96}, "agreement_between_methods": "The three methods agree on the sign. They span 0.13 eV, or 3% of their mean size.", "parts_in_r²SCAN_eV": {"initial_state": -4.21, "screening": 0.12}, "alignment_and_images_included_in_r²SCAN_eV": -1.41, "reference_sites_in_r²SCAN": [{"neighbours": "4 Be at 1.80 to 1.89 Å", "Bader_charge_e": -0.95}]}, {"line": "F 1s", "atom": "F2", "which": "the defect's own F", "neighbours_in_r²SCAN": "2 Be at 1.52 to 1.68 Å", "Bader_charge_in_r²SCAN_e": -0.93, "against": "the line of F_O(+1) in the same crystal", "shift_eV": {"r²SCAN": -4.54, "HSE06": -4.51, "PBEsol": -4.36}, "agreement_between_methods": "The three methods agree on the sign. They span 0.18 eV, or 4% of their mean size.", "parts_in_r²SCAN_eV": {"initial_state": -4.81, "screening": 0.27}, "alignment_and_images_included_in_r²SCAN_eV": -1.41, "reference_sites_in_r²SCAN": [{"neighbours": "4 Be at 1.80 to 1.89 Å", "Bader_charge_e": -0.95}]}, {"line": "Be 1s", "atom": "Be3", "which": "the Be whose bonds the defect changes most, or one of several such, which is on or near a site of its own, 1.2 Å from the nearest part of the defect", "neighbours_in_r²SCAN": "2 O at 1.74 to 1.83 Å, 2 Be at 2.05 to 2.20 Å and 1 F at 2.12 Å", "Bader_charge_in_r²SCAN_e": 1.56, "against": "the line of Be in the perfect crystal", "shift_eV": {"r²SCAN": -2.86, "HSE06": -2.73, "PBEsol": -2.62}, "agreement_between_methods": "The three methods agree on the sign. They span 0.24 eV, or 9% of their mean size.", "alignment_and_images_included_in_r²SCAN_eV": -0.91, "reference_sites_in_r²SCAN": [{"neighbours": "4 O at 1.64 to 1.65 Å", "Bader_charge_e": 1.72}]}], "structure_in_r²SCAN": {"shape": "One F lies 0.79 Å from a 4-fold site of O, with 2 Be at 1.53 to 1.67 Å. One F lies between the sites, with 2 Be at 1.52 to 1.68 Å. A 4-fold site of O is empty, 3.01 Å from the F and 3.26 Å from the F. Those two atoms are 2.04 Å apart. Of the host's other atoms, these have drawn together: Be–Be from 2.68 to 2.20 Å, Be–Be from 2.68 to 2.23 Å, Be–Be from 2.69 to 2.05 Å, Be–Be from 2.68 to 2.09 Å and Be–O from 2.72 to 1.75 Å, and 1 more pairs. Of the host's other atoms, these have drawn apart: Be–O from 1.65 to 2.24 Å and Be–O from 1.65 to 2.92 Å.", "largest_force_eV_per_Å": 0.03, "triplet_above_the_closed_shell_at_this_structure_and_k_point_eV": 1.47, "nearest_and_most_shifted_atoms": {"columns": "atom, x, y and z (Å from the defect's middle), Bader charge (e), and initial-state shift (eV; Be 1s, F 1s and O 1s) from its own site in the perfect crystal, or for one of the defect's own atoms from its reference", "rows": ["F1 0.947 0.892 0.267 -0.93 -4.21", "F2 0.019 -0.515 1.420 -0.93 -4.81", "Be4 -2.005 0.242 -1.507 +1.60 -1.11", "Be5 -1.085 -0.513 0.377 +1.58 -2.36", "Be6 0.466 2.130 1.035 +1.72 -0.80", "Be7 -0.966 -1.942 -1.147 +1.68 -1.00", "Be8 1.662 -0.380 1.084 +1.75 -0.18", "Be9 -0.962 -0.298 -3.404 +1.46 -2.03", "Be10 0.366 0.368 3.215 +1.73 -0.69", "O11 -1.057 -0.383 3.292 -1.70 -2.20", "O12 1.809 2.897 0.512 -1.71 -1.14", "O13 -1.077 -2.186 0.435 -1.76 -1.69", "Be14 0.335 -2.691 1.044 +1.73 -0.77", "O15 1.807 -0.370 2.756 -1.71 -1.16", "O16 3.141 0.396 0.515 -1.71 -1.24", "O17 0.352 1.967 -1.754 -1.72 -1.33", "O18 -2.343 0.369 0.708 -1.73 -2.02"]}, "references": {"F_O(+1)": "One F lies on a 4-fold site of O, with 4 Be at 1.80 to 1.89 Å."}, "primitive_cell_Å": ["2.6907 0.0000 0.0000", "-1.3454 2.3303 0.0000", "0.0000 0.0000 4.3706"], "supercell_matrix": [[-3, -5, 1], [-5, -3, -1], [4, 1, -2]], "nearest_image_Å": 12.5}, "run_times": ["r²SCAN relaxation in VASP, with core levels and a triplet's single point, 2 runs (224 atoms): 596 to 678 s each on 16 vCPUs (AMD EPYC).", "r²SCAN relaxation of the perfect cell in VASP, with core levels (224 atoms): 248 s on 16 vCPUs (AMD EPYC).", "r²SCAN single point in VASP, and its Bader charges in critic2, 3 runs (224 atoms): 207 to 473 s each on 16 vCPUs (AMD EPYC, Intel Xeon).", "r²SCAN single points without a core hole and with each, in VASP, from a semilocal warm-up, 4 runs (224 atoms): 400 to 862 s each on 16 vCPUs (AMD EPYC).", "HSE06 single point without a core hole, in VASP, from a semilocal warm-up, 3 runs (224 atoms): 876 to 1,168 s each on 16 vCPUs (Intel Xeon).", "HSE06 single point with a core hole, in VASP, from a semilocal warm-up, 6 runs (224 atoms): 675 to 1,196 s each on 16 vCPUs (AMD EPYC).", "PBEsol single points without a core hole and with each, in VASP, from a semilocal warm-up, 4 runs (224 atoms): 211 to 616 s each on 16 vCPUs (AMD EPYC, Intel Xeon).", "PBEsol single point without a core hole, in VASP, from a semilocal warm-up (224 atoms): 63 s on 16 vCPUs (AMD EPYC)."]}